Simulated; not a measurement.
{"formula": "La2RuIr3Sb4", "space_group": "P-4m2", "property": "Mössbauer parameters", "of": {"nucleus": "193Ir"}, "method": {"name": "r²SCAN", "program": "dft", "known_error": "These runs use's own PAW data, which differ from the ground state's."}, "notes": ["Spin–orbit coupling is left out, which can move the gradients at and beside Ir and Sb. In our tests it moved some heavy elements' by next to nothing, and Bi's in Bi₂Se₃ by over half."], "values": {"sites": {"Ir1": {"isomer_shift_mm_per_s": -1.1, "quadrupole_splitting_mm_per_s": -1.79, "Vzz_1e21_V_per_m2": -11.6, "asymmetry": 0, "Vzz_axis": "along c"}, "Ir2": {"isomer_shift_mm_per_s": -0.02, "quadrupole_splitting_mm_per_s": -0.66, "Vzz_1e21_V_per_m2": -4.24, "asymmetry": 0.18, "Vzz_axis": "along c (towards a neighbouring Sb)"}}, "mean_isomer_shift_mm_per_s": -0.38}, "structure": {"cell": {"a": 4.536, "c": 10.581}, "sites": [["La", "2g", 0, 0.5, 0.2491], ["Ru", "1a", 0, 0, 0], ["Ir", "1b", 0.5, 0.5, 0], ["Ir", "2g", 0, 0.5, 0.6229], ["Sb", "1c", 0.5, 0.5, 0.5], ["Sb", "1d", 0, 0, 0.5], ["Sb", "2g", 0, 0.5, 0.869]], "relaxed_in": "r²SCAN", "starting_structure": "a calculated one from the Alexandria database"}, "ground_state": {"method": "r²SCAN", "program": "dft", "energy_above_hull_meV_per_atom": 23, "magnetic_order": "none"}, "notes_on_the_results": {"notes": ["The parameters are for atoms at rest. Velocities are for the γ ray of 73 keV. The splitting has the sign of eQVzz, for the ground level's tabulated quadrupole moment Q of +751 mb (Stone, IAEA, INDC(NDS)-0833, 2021). A site's number counts its element's sites in the structure's order.", "By Löwdin's projections in the DFT code, Ir1's d orbitals hold 8.19 electrons, and dxy + dx²−y² − (dxz + dyz)/2 − dz² is −0.18, with z along the axis of Vzz; Ir2's d orbitals hold 8.25 electrons, and dxy + dx²−y² − (dxz + dyz)/2 − dz² is −0.12, with z along the axis of Vzz. These counts move charge from anions to cations, so they compare only between sites with like neighbours, and to about 0.03 electron. A positive imbalance makes Vzz more positive, but uneven p orbitals, which aren't counted, often outweigh it.", "The isomer shift is against Ir metal, from the density at the nucleus by a straight line that is fitted to the measured shifts of 7 sites. So few sites make the known error itself unsure, and five of them are complex ions, which we calculated in salts of our own choice."]}, "run_times": {"this_property": ["r²SCAN single point with electric field gradients (10 atoms, 1,800 k-points): 75 s on 4 vCPUs (Intel Xeon).", "r²SCAN single point with electric field gradients on a coarser k-mesh as a check (10 atoms, 800 k-points): 93 s on 4 vCPUs (Intel Xeon).", "r²SCAN single point (10 atoms, 384 k-points): 43 s on 4 vCPUs (AMD EPYC).", "Together these used 14 vCPU-minutes."]}}